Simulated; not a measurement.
{"formula": "CaAlSi", "space_group": "I4_1md", "property": "electric field gradients and quadrupole couplings", "method": {"name": "r²SCAN", "program": "dft", "known_error": "In our tests on 74 crystals, 83 quadrupole couplings of various elements lay typically 10% from the measured ones, and within 25% four times in five, though small ones can be far off."}, "notes": ["The gradients are for atoms at rest. Vzz is the tensor's principal value of largest size. A coupling is the size of eQVzz/h, for the isotope's tabulated quadrupole moment Q (Stone, IAEA, INDC(NDS)-0833, 2021)."], "caution": "Some of these results are doubtful; see the notes after them.", "values": {"sites": {"Ca": {"Vzz_1e21_V_per_m2": 0.14, "asymmetry": 0.06, "isotope": "43Ca", "quadrupole_coupling_size_MHz": 0.141, "highest_NQR_line_MHz": 0.03}, "Al": {"Vzz_1e21_V_per_m2": 1.15, "asymmetry": 0.22, "Vzz_axis": "at right angles to c", "isotope": "27Al", "quadrupole_coupling_size_MHz": 4.09, "highest_NQR_line_MHz": 1.22}, "Si": {"Vzz_1e21_V_per_m2": 0.91, "asymmetry": 0.99}}}, "structure": {"cell": {"a": 4.247, "c": 14.644}, "sites": [["Ca", "4a", 0, 0, 0], ["Al", "4a", 0, 0, 0.4174], ["Si", "4a", 0, 0, 0.5831]], "relaxed_in": "r²SCAN", "starting_structure": "a calculated one from the Alexandria database"}, "ground_state": {"method": "r²SCAN", "program": "dft", "energy_above_hull_meV_per_atom": 12, "magnetic_order": "none"}, "notes_on_the_results": {"notes": ["By Löwdin's projections, Al's p orbital along the axis of Vzz holds 0.87 electrons, and the two across it 0.72 each on average. These counts move charge from anions to cations, so they compare only between sites with like neighbours, and to about 0.03 electron. In our tests an imbalance of under 0.2 electron followed the gradient poorly.", "At Ca and Si, a coarser mesh of k-points may change the gradient by up to a quarter, or by 0.04 × 10²¹ V/m² where it is small.", "Where the asymmetry is near 1, Vzz's sign and axis say little.", "The remaining notes are on the crystal's structure and ground state.", "The crystal lies 12 meV per atom above another structure of this formula, one from the Materials Project in space group P-6m2."]}, "run_times": {"this_property": ["r²SCAN single point with electric field gradients (6 atoms, 3,087 k-points): 8 s on 16 vCPUs (Intel Xeon).", "r²SCAN single point with electric field gradients (6 atoms, 1,728 k-points): 20 s on 4 vCPUs (Intel Xeon).", "r²SCAN single point (6 atoms, 800 k-points): 20 s on 4 vCPUs (Intel Xeon).", "Together these used 4.8 vCPU-minutes."]}}